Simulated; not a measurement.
{"formula": "Sr2Pd6GeSb", "space_group": "C2/m", "property": "optical response and colour of a metal", "method": {"name": "r²SCAN", "program": "dft", "known_error": "In our tests on 21 metals, its reflectance near 633 nm missed the measured one by 4 percentage points in the median, but by 19 to 28 in copper, TiN and AuAl₂, and in an earlier test by 38 in VN."}, "notes": ["The spectrum is that of independent particles, without local fields or spin–orbit coupling. The free electrons' damping isn't calculated, but taken as 0.1 eV. The transitions between bands are smeared by 0.1 eV, and their lifetimes, which would smooth peaks and dips, are left out.", "A reflectance is a flat surface's at normal incidence, and the colour is that of its mirror reflection in daylight. They and ε are means over polarisations. The film is free-standing and has that mean ε, and the sunlight is AM1.5G. The sphere is far smaller than the wavelength, and a value for a range is a mean over photon energy.", "The lowest plasmon is taken as the first energy at which ε₁ rises through zero with an ε₂ under 2, or under 5 if that zero is sharp. The strongest peak of energy loss can lie far higher. Over 8 eV ε₁ often grazes zero, so the plasmon can be many eV wide, and another zero could have counted. Its energy hasn't been tested against measurement."], "structure": {"cell": {"a": 12.18, "b": 5.621, "c": 8.485, "beta": 131.35}, "sites": [["Sr", "4i", 0.2507, 0, 0.7167], ["Pd", "4i", 0.2462, 0, 0.1085], ["Pd", "8j", 0.0145, 0.2468, 0.7736], ["Ge", "2a", 0, 0, 0], ["Sb", "2d", 0, 0.5, 0.5]], "relaxed_in": "r²SCAN", "starting_structure": "a calculated one from the Alexandria database"}, "values": {"unscreened_plasma_energy_of_free_electrons_eV": 3.05, "least_unscreened_plasma_energy_over_polarisations_eV": 2.51, "polarisation_of_plasmon_and_onset": "in the direction in which the crystal conducts best", "lowest_plasmon_eV": 9.3, "interband_onset_eV": null, "reflectance_percent": {"450 nm": 51, "550 nm": 50, "633 nm": 49, "650 nm": 50}, "permittivity_at_633_nm": {"ε1": 0.15, "ε2": 16}, "interband_ε2": {"0.5 eV": 57, "0.75 eV": 31, "1 eV": 20, "1.25 eV": 18, "1.5 eV": 19, "2 eV": 15, "3 eV": 10, "5 eV": 4.4}, "colour_CIELAB": {"L*": 76, "a*": 0, "b*": -1, "C*": 1}, "sunlight_absorbed_by_an_opaque_piece_percent": 46, "daylight_through_a_10_nm_film_percent": 29, "width_of_hyperbolic_range_eV": 0.0, "absorption_of_a_small_sphere_in_water_um2_per_um3": {"400 to 700 nm": 19, "700 to 1350 nm": 7.5}, "mean_interband_ε2_from_800_to_2500_nm": 25}, "ground_state": {"method": "r²SCAN", "program": "dft", "energy_above_hull_meV_per_atom": 58, "magnetic_order": "none"}, "notes_on_the_results": {"notes": ["The free electrons' plasma energy is 3.05 eV (3.4 at 19° from c, 3.2 along b and 2.5 at 23° from a). The plasmon is given for light polarised in the direction in which the crystal conducts best. That polarisation's ε₁ first rises through zero at 1.15 eV, but with an ε₂ of 23 that is too damped to count as a plasmon. The lowest zero that is sharp, or has little loss, is the plasmon at 9.30 eV.", "For light polarised in the direction in which the crystal conducts best, the ε₂ of the transitions between bands is already over 1 at 0.3 eV, the lowest energy that is looked at, so no onset is given. A clear window, in which it stays under 1 just above the plasmon, is looked for only where the plasmon lies under 5 eV.", "At 633 nm, by axis, ε is −5.5 + 19i along c, 2.1 + 13i along b and 3.8 + 15i perpendicular to the bc plane. Depending on the polarisation, the reflectance runs from 44 to 59%, a contrast of 15 points.", "The absorption of a small sphere of it in water has no strong, clear peak between 0.5 and 5 eV, but rises to 79 μm² per μm³ by 5 eV. The sphere's plasmon needs ε₁ near −3.5 and a small ε₂.", "From 5.20 eV to 8 eV, the highest that is looked at, ε₁ is negative for one polarisation and positive for another, and that is the widest of several such stretches. But to count as hyperbolic it has to be larger in size than ε₂ in both, and no such range is 0.05 eV wide. Within that stretch it comes nearest at 6.72 eV, where ε is −0.62 + 3.5i along c and 0.99 + 3.0i perpendicular to the bc plane."]}, "run_times": {"this_property": ["r²SCAN single point with independent-particle optics (10 atoms, 288 k-points, 144-point k-mesh for the optics, 181 bands, k·p interpolation between the k-points): 65 s on 16 vCPUs (AMD EPYC)."]}}